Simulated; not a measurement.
{"formula": "MgHgO2", "space_group": "C2/c", "property": "band gap under pressure", "method": {"name": "r²SCAN, from cells of slightly less and more volume with the shape and atoms relaxed, at 0 K", "program": "dft", "known_error": "In our tests of r²SCAN on nine mostly stiff crystals without moments, the gap's dE/d ln V was on average 1.0 eV from the measured one and its dE/dP 7 meV per GPa, though a soft crystal's error per GPa can be many times that."}, "notes": ["The slopes leave out spin–orbit coupling, which can change them.", "The remaining notes are on the crystal's structure and ground state.", "The gap in r²SCAN is typically 20 to 30% too narrow, by our tests."], "structure": {"cell": {"a": 12.471, "b": 3.141, "c": 5.713, "beta": 111.36}, "sites": [["Mg", "4c", 0.25, 0.25, 0], ["Hg", "4a", 0, 0, 0], ["O", "8f", 0.1598, 0.2361, 0.5985]], "relaxed_in": "r²SCAN", "starting_structure": "a calculated one from the Alexandria database"}, "values": {"gap_slope_with_pressure_meV_per_GPa": 19.1, "gap_slope_with_log_volume_eV": -1.86, "least_direct_gap_slope_with_log_volume_eV": -3.28, "hydrostatic_bulk_modulus_GPa": 97.6}, "ground_state": {"method": "r²SCAN", "program": "dft", "energy_above_hull_meV_per_atom": 48, "band_gap_eV": 2.42, "band_gap_with_spin_orbit_eV": 2.43, "magnetic_order": "none"}, "notes_on_the_results": {"notes": ["With 2% less and more volume (steps of 0.02 in ln V), and the shape and atoms relaxed, the pressure changes by +2.04 and −1.86 GPa, which is a bulk modulus of 97.6 GPa. Each 1% of volume changes a by 0.08%, b by 0.41% and c by 0.40%, and the angles too.", "The r²SCAN gap changes by +36 meV when squeezed and by −38 meV when stretched, so dE/d ln V is −1.86 eV and dE/dP is 19.1 meV per GPa.", "The least direct gap changes by +66 meV when squeezed and by −65 meV when stretched, so its dE/d ln V is −3.28 eV and its dE/dP is 33.6 meV per GPa.", "The remaining notes are on the crystal's structure and ground state.", "The crystal lies 48 meV per atom above another structure of this formula, one built by analogy with a form of CaHgO₂, in space group R-3m."]}, "run_times": {"this_property": ["r²SCAN relaxation in a fixed cell, 7 runs (8 atoms, 384 k-points): from 7 s (1 step) to 22 s (4 steps) on 16 vCPUs (AMD EPYC), summing to 83 s.", "r²SCAN single point with band energies, 3 runs (8 atoms, bands at 85 k-points): from 8 s (96 k-points) to 10 s (80 k-points) on 4 vCPUs (AMD EPYC), summing to 28 s.", "Together these used 24 vCPU-minutes."]}}